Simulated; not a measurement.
{"material": "amorphous SiO₂/largely crystalline HfO₂ with an oxide layer of 50% Nd and 50% P", "family": "dipole layers between amorphous silica and largely crystalline hafnia", "design": {"dopant": "Nd", "codopant": "P", "share": 50}, "added_cations_1e14_per_cm2": {"Nd": 3.63, "P": 3.63}, "method": "Learned potentials made this structure. NEP89 quenched the two films, and PET-MAD relaxed them, and then, with every mass set to 25 u, melted the middle of the stack at 5000 K, held it at 3200 K for 4.5 ps, cooled it to 1400 K in 9 ps and then to 100 K, and relaxed it. r²SCAN in our DFT code at 500 eV (PAW, Γ point, dipole correction) then relaxed it for up to 12 steps, towards 0.12 eV/Å. Atoms tagged 0 stayed where the potentials put them, and those tagged 2 moved as one body. The undoped stacks' and crystalline oxides' values were calculated beforehand in our DFT code, with the same PAW files. A threshold shift is the vacuum step of a blank, which is the same stack with a layer of HfO₂, less this stack's. The learned potential is poor for open 4f shells, so it melted La in place of Nd, and only the DFT relaxation tells the two apart. There Nd is trivalent, with its 4f electrons held in the core, so their levels are left out of the gap. In trials with P alone, no chain of bonds joined the silica to the hafnia in 3 of 16 cells. The shift of such a cell is that of two separate faces with the oxide between them, and not of a bonded gate stack.", "check_against_measurements": "This method missed its check: for six elements, differences between mean shifts were 0.32 V off, where 0.25 was allowed and predicting no change gives 0.44. That supports a large change's direction, and not its size. The other quantities are unchecked. No measured shift was compared for Nd. No measured shift was compared for P.", "limits": "There is no silicon channel, gate metal or fixed charge, and the layer was put at the interface by hand. The potentials have no explicit long-range electrostatics. PET-MAD's energies favour large dipoles more than r²SCAN's do, so it probably exaggerates differences between layers. The slab's free faces can set its gap. The melt's height is fixed by an assumed volume for each oxide, which the added thickness mostly repeats.", "note": "This is one small glass. Its step scatters from glass to glass by 0.6 to 1.2 V, depending on the layer, so only the mean of many is a prediction. A state's shares are as our DFT code divides it among the atoms, and another division would give other shares.", "caution": "Some of these results are doubtful; see the notes after them.", "zero_of_the_shifts": "The blank only adds HfO₂ to HfO₂, which should shift nothing, yet its vacuum step lies 0.26 ± 0.05 V from that of the stack with no layer, for an unknown cause. So the zero of these shifts is unsure by about that much, and those from the blank were mostly more negative than the measured ones.", "threshold_shift_of_all_cells_V": {"mean": -0.519, "standard_error": 0.081, "cells": 128, "mean_from_the_stack_with_no_layer": -0.254}, "r2SCAN": {"vacuum_step_hafnia_less_silica_eV": -1.092, "slab_gap_eV": 4.388, "highest_filled_state_shares": {"O": 0.95, "Si": 0.0, "Hf": 0.04, "P": 0.0, "Nd": 0.0}, "lowest_empty_state_shares": {"O": 0.39, "Si": 0.0, "Hf": 0.61, "P": 0.0, "Nd": 0.0}, "threshold_shift_V": -0.492, "largest_force_left_eV_per_angstrom": 0.451, "dopants": {"Nd": {"effective_coordination_number": 6.25, "oxygen_bond_angstrom": 2.424, "share_of_its_oxygens_on_Si": 0.35, "share_of_its_oxygens_on_Hf": 0.46}, "P": {"effective_coordination_number": 3.95, "oxygen_bond_angstrom": 1.532, "share_of_its_oxygens_on_Si": 0.19, "share_of_its_oxygens_on_Hf": 0.38}}, "Si_O_Si_bridges": 45, "oxygens_on_one_Si": 7, "O_O_bonds": 0}, "structure_from_the_learned_potentials": {"cell_angstrom": [10.5, 10.5, 30.0], "elements": "O O Si O O O O Si O O O Si O O O Si O Si Si O O O O O O O Si O Si Si O O O Si O O Si O Si O Si O O O O Si O O Si O Si O O O O Si O O Si O O Si Si O O Si Si O Si Si O O O Hf O Hf O Hf Hf Hf Hf Hf O O O O O Hf O O O O O O O Hf O Hf O Hf O Hf O O Hf O Hf O Hf O O O Hf O O O O Hf O O O O O Hf O Hf Hf O O O Hf O Hf O O O O Hf O Hf O O O O O P O Nd P Nd O O P O O O O O O O O Nd Nd O P O O O", "tags": "011101100111100111110100110110010101000001100110000011000111101100001101111222121222221211121211222122211122121111222122121211211211111122222121111111111111111111111111", "positions_angstrom": [[8.967, 6.445, 8.362], [0.3, 0.989, 14.043], [3.092, 2.416, 12.762], [4.952, 6.905, 9.831], [9.405, 0.626, 8.249], [1.13, 8.068, 11.282], [9.651, 4.713, 10.57], [9.169, 3.607, 6.494], [5.308, 5.463, 5.535], [7.119, 3.92, 12.452], [7.821, 9.007, 12.473], [7.501, 7.479, 12.051], [3.327, 7.142, 11.94], [7.286, 8.563, 8.126], [1.901, 3.538, 7.776], [1.699, 0.262, 13.989], [7.404, 1.018, 13.192], [2.001, 4.347, 9.143], [9.559, 10.414, 9.693], [2.815, 9.605, 9.969], [4.008, 9.13, 7.615], [3.595, 4.728, 9.332], [6.119, 5.39, 7.967], [0.86, 5.498, 9.036], [2.015, 9.985, 12.592], [5.826, 0.083, 11.36], [3.455, 10.267, 8.611], [9.899, 4.099, 12.874], [1.623, 9.655, 11.064], [6.698, 5.622, 6.416], [3.082, 10.198, 5.453], [1.995, 9.931, 15.381], [2.336, 0.606, 7.787], [7.372, 0.008, 11.956], [7.866, 4.524, 6.068], [0.459, 0.117, 10.499], [9.377, 0.523, 6.622], [7.292, 7.122, 6.06], [1.704, 3.716, 6.173], [3.676, 7.601, 5.32], [1.979, 0.696, 6.192], [2.888, 1.42, 14.046], [5.893, 7.362, 12.277], [3.804, 6.419, 7.5], [4.608, 0.813, 9.133], [5.626, 3.68, 11.924], [8.356, 0.345, 10.683], [8.884, 2.026, 6.169], [8.414, 7.812, 9.037], [9.402, 3.874, 8.079], [4.685, 5.792, 8.691], [0.396, 0.261, 6.044], [1.414, 3.478, 10.371], [4.631, 3.027, 13.061], [2.661, 4.949, 5.61], [9.754, 5.168, 8.984], [0.123, 4.007, 5.811], [1.294, 5.685, 11.81], [8.364, 4.661, 13.222], [4.901, 5.062, 11.617], [7.801, 7.324, 10.468], [7.172, 8.71, 6.492], [0.518, 4.212, 11.581], [5.69, 2.662, 10.674], [8.358, 9.813, 6.123], [4.127, 9.036, 5.999], [3.829, 6.07, 5.917], [2.122, 2.226, 5.616], [4.775, 6.637, 11.407], [4.898, 1.23, 10.666], [5.762, 9.239, 5.826], [9.608, 8.827, 9.342], [1.249, 1.896, 17.291], [2.782, 0.485, 16.942], [9.044, 1.537, 16.193], [3.931, 9.487, 23.146], [0.43, 5.606, 24.625], [2.178, 1.65, 24.249], [3.947, 3.48, 19.215], [7.427, 4.243, 23.156], [7.21, 3.059, 19.459], [2.18, 6.903, 24.254], [9.17, 5.653, 22.674], [7.432, 8.051, 24.68], [9.167, 0.402, 22.662], [0.429, 8.049, 24.676], [3.891, 9.924, 20.969], [0.429, 4.24, 23.151], [4.692, 0.517, 16.185], [2.502, 2.257, 19.85], [2.44, 10.253, 18.805], [5.682, 8.372, 22.865], [7.315, 4.373, 21.048], [2.178, 5.652, 22.67], [2.13, 7.381, 19.278], [3.784, 8.457, 19.344], [7.427, 2.798, 24.678], [7.429, 9.489, 23.146], [9.176, 3.126, 22.862], [9.078, 5.437, 20.516], [9.178, 8.373, 22.862], [0.428, 9.488, 23.147], [7.424, 0.356, 24.62], [0.504, 4.756, 21.036], [5.783, 6.075, 20.419], [0.383, 9.662, 21.017], [9.175, 1.652, 24.248], [5.677, 3.126, 22.864], [1.91, 0.496, 20.556], [5.68, 5.655, 22.672], [2.167, 4.554, 18.973], [8.585, 6.029, 17.017], [0.693, 3.107, 18.834], [8.202, 4.083, 14.73], [3.931, 0.353, 24.619], [2.181, 3.123, 22.859], [0.429, 2.796, 24.671], [9.16, 0.164, 20.514], [5.676, 0.403, 22.66], [3.93, 8.047, 24.676], [3.964, 4.587, 20.924], [2.179, 8.373, 22.862], [7.452, 9.593, 21.026], [5.681, 6.902, 24.258], [5.316, 7.182, 18.67], [5.555, 9.362, 16.865], [5.677, 1.649, 24.249], [3.565, 8.879, 17.213], [7.618, 1.524, 20.609], [0.421, 0.355, 24.618], [5.847, 0.291, 20.553], [9.116, 3.714, 19.293], [2.27, 5.871, 20.524], [5.28, 2.097, 19.836], [7.207, 1.904, 17.715], [0.133, 1.577, 20.152], [7.426, 5.606, 24.636], [9.178, 6.903, 24.258], [3.926, 2.795, 24.678], [3.929, 4.239, 23.153], [2.176, 0.4, 22.666], [4.066, 7.117, 20.899], [3.929, 5.605, 24.628], [5.503, 9.826, 18.853], [5.561, 7.737, 15.765], [1.797, 7.041, 12.245], [8.935, 0.172, 18.434], [0.216, 2.988, 15.061], [8.233, 0.809, 17.24], [6.302, 5.901, 16.75], [7.398, 10.241, 16.495], [3.462, 1.531, 11.417], [10.038, 5.878, 17.439], [2.554, 4.013, 15.272], [3.73, 2.846, 17.222], [0.022, 4.396, 17.21], [1.607, 7.3, 13.703], [0.466, 6.777, 16.63], [5.17, 3.935, 15.536], [8.217, 6.282, 12.924], [3.809, 5.379, 16.929], [2.53, 7.287, 15.928], [6.647, 2.092, 14.941], [1.728, 3.309, 12.712], [3.758, 4.024, 16.175], [5.824, 4.53, 18.883], [10.134, 6.216, 18.944], [7.616, 6.782, 20.334]]}, "structure_after_r2SCAN": {"cell_angstrom": [10.5, 10.5, 30.0], "elements": "O O Si O O O O Si O O O Si O O O Si O Si Si O O O O O O O Si O Si Si O O O Si O O Si O Si O Si O O O O Si O O Si O Si O O O O Si O O Si O O Si Si O O Si Si O Si Si O O O Hf O Hf O Hf Hf Hf Hf Hf O O O O O Hf O O O O O O O Hf O Hf O Hf O Hf O O Hf O Hf O Hf O O O Hf O O O O Hf O O O O O Hf O Hf Hf O O O Hf O Hf O O O O Hf O Hf O O O O O P O Nd P Nd O O P O O O O O O O O Nd Nd O P O O O", "tags": "011101100111100111110100110110010101000001100110000011000111101100001101111222121222221211121211222122211122121111222122121211211211111122222121111111111111111111111111", "positions_angstrom": [[8.967, 6.445, 8.362], [0.367, 1.19, 13.902], [3.236, 2.487, 12.747], [4.992, 6.912, 9.809], [9.405, 0.626, 8.249], [1.179, 8.115, 11.356], [9.645, 4.75, 10.573], [9.169, 3.607, 6.494], [5.308, 5.463, 5.535], [7.257, 3.966, 12.482], [7.858, 9.1, 12.452], [7.531, 7.581, 12.042], [3.379, 7.098, 11.861], [7.286, 8.563, 8.126], [1.901, 3.538, 7.776], [1.692, 0.37, 13.914], [7.417, 1.174, 13.111], [2.001, 4.348, 9.141], [9.571, 10.417, 9.691], [2.828, 9.601, 9.96], [4.008, 9.13, 7.615], [3.587, 4.739, 9.342], [6.119, 5.39, 7.967], [0.86, 5.498, 9.036], [2.099, 10.088, 12.558], [5.865, 0.087, 11.334], [3.455, 10.267, 8.611], [9.991, 4.165, 12.88], [1.65, 9.684, 11.063], [6.698, 5.622, 6.416], [3.082, 10.198, 5.453], [2.082, 10.055, 15.293], [2.336, 0.606, 7.787], [7.407, 0.1, 11.948], [7.866, 4.524, 6.068], [0.477, 0.118, 10.484], [9.377, 0.523, 6.622], [7.292, 7.122, 6.06], [1.704, 3.716, 6.173], [3.676, 7.601, 5.32], [1.979, 0.696, 6.192], [2.93, 1.542, 14.084], [5.93, 7.391, 12.29], [3.804, 6.419, 7.5], [4.608, 0.813, 9.133], [5.781, 3.691, 11.898], [8.378, 0.397, 10.656], [8.884, 2.026, 6.169], [8.414, 7.812, 9.037], [9.402, 3.874, 8.079], [4.685, 5.792, 8.691], [0.396, 0.261, 6.044], [1.385, 3.491, 10.365], [4.798, 3.01, 13.044], [2.661, 4.949, 5.61], [9.754, 5.168, 8.984], [0.123, 4.007, 5.811], [1.29, 5.75, 11.827], [8.479, 4.816, 13.213], [5.043, 5.059, 11.566], [7.777, 7.368, 10.457], [7.172, 8.71, 6.492], [0.53, 4.297, 11.544], [5.808, 2.663, 10.652], [8.358, 9.813, 6.123], [4.127, 9.036, 5.999], [3.829, 6.07, 5.917], [2.122, 2.226, 5.616], [4.853, 6.637, 11.389], [4.969, 1.249, 10.647], [5.762, 9.239, 5.826], [9.612, 8.827, 9.341], [1.947, 2.329, 16.923], [3.265, 0.786, 16.447], [9.823, 2.059, 16.213], [4.482, 9.946, 22.734], [0.981, 6.065, 24.214], [2.73, 2.11, 23.838], [4.506, 3.872, 18.846], [7.978, 4.702, 22.744], [7.778, 3.533, 19.057], [2.731, 7.362, 23.842], [9.721, 6.112, 22.262], [7.983, 8.51, 24.269], [9.718, 0.862, 22.251], [0.98, 8.508, 24.265], [4.454, 10.344, 20.537], [0.98, 4.699, 22.74], [5.167, 0.974, 15.765], [3.037, 2.673, 19.522], [3.032, 10.621, 18.358], [6.233, 8.832, 22.453], [7.838, 4.826, 20.644], [2.729, 6.111, 22.259], [2.753, 7.731, 18.573], [4.395, 8.875, 18.859], [7.978, 3.257, 24.267], [7.98, 9.948, 22.734], [9.727, 3.586, 22.45], [9.61, 5.878, 20.144], [9.73, 8.832, 22.45], [0.979, 9.947, 22.736], [7.975, 0.815, 24.208], [1.074, 5.192, 20.641], [6.331, 6.516, 20.004], [0.945, 10.063, 20.613], [9.726, 2.111, 23.836], [6.229, 3.585, 22.453], [2.487, 0.869, 20.121], [6.232, 6.114, 22.261], [2.734, 4.97, 18.547], [8.81, 5.982, 17.238], [1.25, 3.502, 18.472], [8.281, 4.474, 14.764], [4.482, 0.812, 24.207], [2.732, 3.582, 22.448], [0.981, 3.255, 24.26], [9.697, 0.57, 20.108], [6.228, 0.862, 22.249], [4.481, 8.507, 24.265], [4.474, 5.042, 20.516], [2.731, 8.832, 22.45], [7.99, 10.026, 20.637], [6.232, 7.361, 23.847], [5.915, 7.612, 18.261], [6.179, 9.792, 16.425], [6.228, 2.108, 23.837], [4.206, 9.237, 16.68], [8.176, 1.961, 20.176], [0.972, 0.815, 24.207], [6.409, 0.719, 20.134], [9.724, 4.077, 19.017], [2.803, 6.301, 20.052], [5.853, 2.52, 19.441], [7.699, 2.426, 17.306], [0.694, 1.908, 19.662], [7.977, 6.065, 24.224], [9.729, 7.362, 23.846], [4.477, 3.254, 24.267], [4.48, 4.699, 22.741], [2.727, 0.86, 22.254], [4.536, 7.564, 20.428], [4.48, 6.064, 24.216], [6.091, 10.245, 18.42], [6.696, 8.26, 15.417], [1.884, 7.072, 12.279], [9.247, 0.486, 18.103], [0.759, 3.265, 14.877], [8.757, 1.314, 16.916], [6.764, 6.274, 16.296], [7.914, 10.918, 16.003], [3.551, 1.584, 11.417], [10.314, 6.18, 17.191], [2.939, 4.382, 14.948], [4.423, 3.542, 16.82], [0.551, 4.827, 16.863], [1.804, 7.324, 13.741], [0.287, 7.226, 16.211], [5.547, 4.6, 14.951], [8.335, 6.406, 12.85], [4.208, 6.06, 16.332], [2.511, 7.706, 16.057], [6.783, 2.477, 14.786], [1.906, 3.406, 12.671], [4.204, 4.638, 15.719], [6.322, 4.978, 18.504], [10.735, 6.627, 18.622], [8.154, 7.233, 20.032]]}, "notes_on_the_results": {"known_limit": "Where our DFT code holds a lanthanide's 4f shell in the core, it uses pslibrary's PAW files with an added f projector. That projector was set by agreement with VASP, so a repeat in VASP isn't wholly independent. "}, "run_times": ["melt and quench of 2 cells with the learned potential PET-MAD, 64 runs (168 atoms): 2,090 to 5,038 s each on 4 vCPUs (AMD EPYC, Intel Xeon).", "r²SCAN relaxation in our DFT code, 128 runs (168 atoms): 156 to 801 s each on 16 vCPUs (AMD EPYC, Intel Xeon).", "HSE06 single point in our DFT code, 4 runs (168 atoms): 459 to 855 s each on 16 vCPUs (AMD EPYC, Intel Xeon)."]}